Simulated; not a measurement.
{"formula": "Y3CoAl3Sn2", "space_group": "P-62m", "property": "electric field gradients and quadrupole couplings", "method": {"name": "r²SCAN", "program": "dft", "known_error": "In our tests on 74 crystals, none a known magnet or with a U, 83 quadrupole couplings lay typically 10% from the measured ones, but small ones can be far off, and in four salts with nearly degenerate d orbitals Fe's Mössbauer splittings were mostly 1.6 to 3 times too large."}, "notes": ["The gradients are for atoms at rest. Vzz is the tensor's principal value of largest size. A coupling is the size of eQVzz/h, for the isotope's tabulated quadrupole moment Q (Stone, IAEA, INDC(NDS)-0833, 2021).", "Spin–orbit coupling is left out, which can move the gradients at and beside Sn. In our tests it moved some heavy elements' by next to nothing, and Bi's in Bi₂Se₃ by over half.", "The gradients are those of the magnetic state, whose order, uneven filling of the orbitals or slight distortion can give a site a gradient or an asymmetry that the structure's symmetry forbids. Where it makes a site's atoms differ, the largest is given. An NQR line leaves out the hyperfine field of that order, which would split it.", "The remaining notes are on the crystal's structure and ground state.", "r²SCAN puts the magnetic metals Cr, Fe and Co too low in energy beside many of their compounds, so one that has been made can seem unstable, most of all where that element is among its competing phases."], "caution": "Some of these results are doubtful; see the notes after them.", "values": {"sites": {"Y": {"Vzz_1e21_V_per_m2": 1.35, "asymmetry": 0.39}, "Co": {"Vzz_1e21_V_per_m2": 5.04, "asymmetry": 0.0, "isotope": "59Co", "quadrupole_coupling_size_MHz": 51.2, "highest_NQR_line_MHz": 11.0}, "Al": {"Vzz_1e21_V_per_m2": -2.46, "asymmetry": 0.19, "Vzz_axis": "along c", "isotope": "27Al", "quadrupole_coupling_size_MHz": 8.72, "highest_NQR_line_MHz": 2.6}, "Sn": {"Vzz_1e21_V_per_m2": -15.3, "asymmetry": 0.0}}}, "structure": {"cell": {"a": 7.214, "c": 4.272}, "sites": [["Y", "3f", 0.3834, 0, 0], ["Co", "1a", 0, 0, 0], ["Al", "3g", 0.7842, 0, 0.5], ["Sn", "2d", "1/3", "2/3", 0.5]], "relaxed_in": "r²SCAN", "starting_structure": "a calculated one from the Alexandria database"}, "ground_state": {"method": "r²SCAN", "program": "dft", "energy_above_hull_meV_per_atom": 57, "magnetic_order": "antiferromagnetic", "kind_of_order_is_decided_in_this_method": false}, "notes_on_the_results": {"notes": ["By Löwdin's projections, Al's p orbital along the axis of Vzz holds 0.93 electrons, and the two across it 0.70 each on average. These counts move charge from anions to cations, so they compare only between sites with like neighbours, and to about 0.03 electron. In our tests such counts followed large changes of a gradient, but not always those of about 10%.", "At Y, Co and Sn, a coarser mesh of k-points may change the gradient by up to a quarter, or by 0.04 × 10²¹ V/m² where it is small.", "The remaining notes are on the crystal's structure and ground state.", "The magnetic order is undecided, since the lowest states are too close to rank with confidence. DFT often gives a metal weak moments that the real one lacks, so this one's may not be real."]}, "run_times": {"this_property": ["r²SCAN single point with electric field gradients, 2 runs (18 atoms, spin-polarised): 42 s (294 k-points) and 64 s (648 k-points) on 16 vCPUs (AMD EPYC).", "r²SCAN single point (18 atoms, 294 k-points, spin-polarised): 52 s on 16 vCPUs (AMD EPYC).", "Together these used 42 vCPU-minutes."]}}